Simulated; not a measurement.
{"formula": "Ni4CuGe", "space_group": "C2/m", "property": "optical response and colour of a metal", "method": {"name": "r²SCAN", "program": "dft", "known_error": "In our tests on 21 metals, its reflectance near 633 nm missed the measured one by 4 percentage points in the median, but by 19 to 28 in copper, TiN and AuAl₂, and in an earlier test by 38 in VN."}, "notes": ["The spectrum is that of independent particles, without local fields or spin–orbit coupling. The free electrons' damping isn't calculated, but taken as 0.1 eV. The transitions between bands are smeared by 0.1 eV, and their lifetimes, which would smooth peaks and dips, are left out.", "A reflectance is a flat surface's at normal incidence, and the colour is that of its mirror reflection in daylight. They and ε are means over polarisations. The film is free-standing and has that mean ε, and the sunlight is AM1.5G. The sphere is far smaller than the wavelength, and a value for a range is a mean over photon energy.", "The lowest plasmon is taken as the first energy at which ε₁ rises through zero with an ε₂ under 2, or under 5 if that zero is sharp. The strongest peak of energy loss can lie far higher. Over 8 eV ε₁ often grazes zero, so the plasmon can be many eV wide, and another zero could have counted. Its energy hasn't been tested against measurement."], "structure": {"cell": {"a": 7.855, "b": 3.497, "c": 5.053, "beta": 107.98}, "sites": [["Ni", "4i", 0.3338, 0, 0.1661], ["Ni", "4i", 0.3342, 0, 0.6676], ["Cu", "2a", 0, 0, 0], ["Ge", "2c", 0, 0, 0.5]], "relaxed_in": "r²SCAN", "starting_structure": "a calculated one from the Alexandria database"}, "values": {"unscreened_plasma_energy_of_free_electrons_eV": 4.99, "least_unscreened_plasma_energy_over_polarisations_eV": 4.58, "polarisation_of_plasmon_and_onset": "in the direction in which the crystal conducts best", "lowest_plasmon_eV": 18.11, "interband_onset_eV": null, "reflectance_percent": {"450 nm": 52, "550 nm": 56, "633 nm": 61, "650 nm": 62}, "permittivity_at_633_nm": {"ε1": -7.4, "ε2": 16}, "interband_ε2": {"0.5 eV": 83, "0.75 eV": 53, "1 eV": 41, "1.25 eV": 28, "1.5 eV": 21, "2 eV": 15, "3 eV": 10, "5 eV": 8.3}, "plasmonic_quality_−ε1/ε2_at_633_nm": 0.48, "colour_CIELAB": {"L*": 80, "a*": 2, "b*": 4, "C*": 5}, "sunlight_absorbed_by_an_opaque_piece_percent": 35, "daylight_through_a_10_nm_film_percent": 30, "width_of_hyperbolic_range_eV": 0.0, "absorption_of_a_small_sphere_in_water_um2_per_um3": {"400 to 700 nm": 20, "700 to 1350 nm": 4.7}, "mean_interband_ε2_from_800_to_2500_nm": 42}, "ground_state": {"method": "r²SCAN", "program": "dft", "energy_above_hull_meV_per_atom": 81, "magnetic_order": "none"}, "notes_on_the_results": {"notes": ["The free electrons' plasma energy is 4.99 eV (5.3 at 6° from a, 5.0 along b and 4.6 nearly perpendicular to the ab plane). The plasmon is given for light polarised in the direction in which the crystal conducts best. That polarisation's ε₁ first rises through zero at 4.14 eV, but with an ε₂ of 6.3 that is too damped to count as a plasmon. The lowest zero that is sharp, or has little loss, is the plasmon at 18.11 eV.", "Up to 8 eV, the mean ε₂ of the transitions between bands has a local peak of 8.3 at 5.6 eV. For light polarised in the direction in which the crystal conducts best, the ε₂ of the transitions between bands is already over 1 at 0.3 eV, the lowest energy that is looked at, so no onset is given. A clear window, in which it stays under 1 just above the plasmon, is looked for only where the plasmon lies under 5 eV.", "At 633 nm, by axis, ε is −10 + 16i along b, −8.2 + 17i at 30° from a and −4.0 + 14i at 12° from c. Depending on the polarisation, the reflectance runs from 55 to 65%, a contrast of 11 points by the unrounded values.", "Between 0.5 and 5 eV, a small sphere of it in water absorbs with its most prominent peak at 4.00 eV, where its cross-section for each volume is 52 μm² per μm³ and ε is −0.80 + 6.1i for the polarisation that absorbs most. The sphere's plasmon needs ε₁ near −3.5 and a small ε₂.", "From 5.61 eV to 6.08 eV, ε₁ is negative for one polarisation and positive for another, and that is the widest of several such stretches. But to count as hyperbolic it has to be larger in size than ε₂ in both, and no such range is 0.05 eV wide. Within that stretch it comes nearest at 5.92 eV, where ε is −0.82 + 8.0i at 10° from c and 0.80 + 7.2i nearly perpendicular to the bc plane."]}, "run_times": {"this_property": ["r²SCAN single point with independent-particle optics (6 atoms, 972 k-points, 97 bands, k·p interpolation between the k-points): 3.1 min on 4 vCPUs (Intel Xeon)."]}}